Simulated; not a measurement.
{"formula": "SrYAl3O7", "space_group": "Cmm2", "property": "Seebeck coefficient against doping and temperature", "of": {"carriers": "electrons"}, "method": {"name": "Boltzmann equation at a constant relaxation time, on r²SCAN's bands with spin–orbit coupling", "program": "The DFT code and BoltzTraP2 26.3.1", "known_error": "In our only tests with gaps over 1 eV in r²SCAN, on three oxides and TiCoSb, whose gaps reach 2.2 eV, it fell short of all 14 measured coefficients, typically by a third."}, "notes": ["BoltzTraP2 interpolated the bands from 101 k-points that symmetry leaves distinct, and misses further points near the edges by about 2 meV.", "Each mass is that of one parabolic band with as many electrons and the same conductivity or Seebeck coefficient.", "The values without an axis are for grains of all orientations side by side.", "While one sign of carrier conducts, the coefficient depends on how the relaxation time changes with energy, and not on its length. The second set of values has scattering in proportion to the density of states, which in doped crystals missed measurements by more, nearly always falling short, and sometimes had the wrong sign.", "The highest power factor is sought among the dopings of 10¹⁷ to 10²¹ per cm³ that give the coefficient the carriers' own sign, and leave the Fermi level within 0.5 eV of the gap.", "Doping only moves the Fermi level in the static crystal's bands, which is crude at 10²¹ per cm³. Phonon drag and polarons are left out, and whether the crystal can be so doped or so heated isn't calculated.", "The remaining notes are on the crystal's structure and ground state.", "The gap in r²SCAN is typically 20 to 30% too narrow, by our tests."], "caution": "Some of these results are doubtful; see the notes after them.", "values": {"net_doping_per_cm3": [1e+18, 1e+19, 1e+20, 1e+21], "seebeck_coefficient_microvolt_per_K": {"300 K": [-397, -207, -66, null], "600 K": [-488, -293, -120, null], "900 K": [-542, -345, -162, null]}, "seebeck_coefficient_with_scattering_by_density_of_states_microvolt_per_K": {"300 K": [-347, -164, -40, null], "600 K": [-437, -244, -80, null], "900 K": [-488, -292, -114, null]}, "seebeck_coefficient_by_axis_microvolt_per_K": {"a": {"300 K": [-397, -207, -66, null], "600 K": [-488, -293, -121, null], "900 K": [-542, -346, -163, null]}, "b": {"300 K": [-397, -207, -65, null], "600 K": [-487, -292, -119, null], "900 K": [-540, -343, -160, null]}, "c": {"300 K": [-397, -207, -66, null], "600 K": [-488, -293, -121, null], "900 K": [-542, -346, -163, null]}}, "conductivity_over_relaxation_time_1e18_per_ohm_m_s": {"300 K": [0.058, 0.58, 5.4, null], "600 K": [0.056, 0.55, 5.3, null], "900 K": [0.053, 0.53, 5.1, null]}, "conductivity_over_relaxation_time_by_axis_1e18_per_ohm_m_s": {"a": {"300 K": [0.059, 0.59, 5.5, null], "600 K": [0.057, 0.56, 5.4, null], "900 K": [0.054, 0.54, 5.2, null]}, "b": {"300 K": [0.061, 0.6, 5.6, null], "600 K": [0.058, 0.58, 5.5, null], "900 K": [0.055, 0.55, 5.2, null]}, "c": {"300 K": [0.054, 0.54, 5.1, null], "600 K": [0.052, 0.52, 4.9, null], "900 K": [0.05, 0.5, 4.8, null]}}, "fermi_level_above_the_conduction_band_bottom_eV": {"300 K": [-0.05, 0.02, 0.16, null], "600 K": [-0.16, -0.04, 0.14, null], "900 K": [-0.3, -0.11, 0.11, null]}, "conductivity_mass_in_electron_masses": {"300 K": [0.49, 0.49, 0.52, null], "600 K": [0.51, 0.51, 0.54, null], "900 K": [0.53, 0.53, 0.56, null]}, "seebeck_mass_in_electron_masses": {"300 K": [0.47, 0.47, 0.48, null], "600 K": [0.48, 0.48, 0.49, null], "900 K": [0.48, 0.48, 0.49, null]}, "highest_power_factor_over_relaxation_time_1e10_W_per_m_K2_s": {"300 K": 2.8, "600 K": 7.7, "900 K": 13}, "doping_at_that_power_factor_per_cm3": {"300 K": 3e+19, "600 K": 8e+19, "900 K": 1e+20}, "seebeck_coefficient_at_that_power_factor_microvolt_per_K": {"300 K": -130, "600 K": -135, "900 K": -141}, "gap_of_these_bands_eV": 4.96}, "structure": {"cell": {"a": 10.906, "b": 11.109, "c": 5.118}, "sites": [["Sr", "4e", 0, 0.1611, 0], ["Y", "4d", 0.3405, 0, 0.0268], ["Al", "4c", 0.25, 0.25, 0.4998], ["Al", "4d", 0.1498, 0, 0.47], ["Al", "4e", 0, 0.3601, 0.5496], ["O", "2a", 0, 0, 0.3583], ["O", "2b", 0, 0.5, 0.7127], ["O", "4d", 0.1628, 0, 0.8054], ["O", "4e", 0, 0.3746, 0.2106], ["O", "8f", 0.1257, 0.2897, 0.6952], ["O", "8f", 0.2203, 0.122, 0.3034]], "relaxed_in": "r²SCAN", "starting_structure": "a calculated one from the Materials Project"}, "ground_state": {"method": "r²SCAN", "program": "dft", "energy_above_hull_meV_per_atom": 18, "magnetic_order": "none"}, "notes_on_the_results": {"notes": ["The bands have a gap of 4.96 eV, against a gap of 4.96 eV without spin–orbit coupling.", "Within 0.3 eV of their bottom, the conduction bands have minima at Γ (one valley).", "A null Seebeck coefficient at one doping is where the Fermi level would lie over 0.5 eV beyond the gap, which wasn't calculated."]}, "run_times": {"this_property": ["r²SCAN+SOC single point with band energies, 3 runs (24 atoms, 32 k-points): from 16 s (bands at 27 k-points) to 33 s (bands at 81 k-points) on 16 vCPUs (AMD EPYC), summing to 66 s.", "BoltzTraP2, band interpolation and Boltzmann transport (24 atoms, 36 bands, 101 irreducible k-points): 8 s on 4 vCPUs (Intel Xeon).", "BoltzTraP2, band interpolation and search for valleys (24 atoms, 36 bands, 101 irreducible k-points): 2 s on 4 vCPUs (Intel Xeon).", "Together these used 18 vCPU-minutes."]}}